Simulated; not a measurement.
{"material": "Si₀.₇₁₈₇₅Ge₀.₂₈₁₂₅/Ge on Si₀.₂₅Ge₀.₇₅(001)", "family": "junctions of silicon, germanium and tin", "design": {"substrate": "Si0.25Ge0.75", "face": "001", "first": "Si0.71875Ge0.28125", "second": "Ge"}, "junction": "Si₀.₇₁₈₇₅Ge₀.₂₈₁₂₅/Ge on Si₀.₂₅Ge₀.₇₅(001)", "substrate": "Si0.25Ge0.75", "face": "001", "method": "VASP. Each layer is strained to the substrate's lattice and relaxed in r²SCAN+rVV10. Its band edges are HSE06's, plus the shift that spin–orbit coupling gives the valence edge in r²SCAN. A superlattice of the two, relaxed in r²SCAN, lines them up. An alloy's conduction edge is the centre of its lowest unfolded valley. Its valence edge comes from the centre of its cell's three top levels, split again by the standard three-band formula, with its parents' calculated splitting under this strain and the cell's own strength of spin–orbit coupling.", "check_against_measurements": {"summary": "Against 19 measured junctions on (001), the barrier for holes missed by 0.10 eV on average, which passed narrowly. Most were measured by only one laboratory each, 17 have pure silicon as one side, and only three differ in tin, by up to 10%. The four barriers for electrons all join silicon to alloys with at most 35% germanium, so those in germanium-rich or tin alloys are unchecked, as are junctions of germanium with its tin alloys, the (110) face and the gaps.", "properties": {"barrier for holes": {"bar": "met", "least_change_taken_as_resolved": "0.2 eV"}, "barrier for electrons": {"bar": "missed, with only four measured junctions against the six needed, though those were 0.05 eV off on average", "least_change_taken_as_resolved": "0.2 eV"}}}, "limits": "The atoms are at rest and the interfaces abrupt. Each layer is taken as coherent and uniform, whether or not it could be grown so. This method's gaps are mostly too small, by up to about 0.3 eV in cubic III–V compounds, 0.5 in cubic II–VI ones and 0.9 in ZnO, so it can close a narrow gap that is really open. Against the centre of the top levels in cells of 256 atoms, in r²SCAN without spin–orbit coupling, an alloy's valence edge was mostly within 0.04 eV, but up to 0.12 too low in alloys of very unlike anions, whose highest, partly localised level lay up to 0.18 above it. The small cell also mixes the valleys, so the conduction edge can lie 0.3 eV above the cell's lowest level, and is then uncertain by about 0.1.", "definition": "A barrier is the step in energy that a carrier meets in passing from the first layer into the second, as the mean of the superlattice's two interfaces. For electrons it is the second layer's conduction edge less the first's, and for holes the first layer's valence edge less the second's.", "barriers_eV": {"HSE06": {"electrons": 0.498, "holes": -0.434}, "HSE06 with spin–orbit coupling": {"electrons": 0.498, "holes": -0.52}}, "alignment_as_calculated": "of type II, with electrons in the first layer and holes in the second, whose edges lie 0.21 eV apart", "first_layer": {"material": "Si0.71875Ge0.28125", "cell": "one special quasirandom structure of 32 atoms", "unstrained_a_by_Vegards_law_A": 5.493, "mean_strain_in_plane_percent": 1.88, "strain_along_growth_axis_percent": -1.57, "mean_tensile_stress_in_plane_GPa": 3.3, "mean_bond_lengths_A": {"Ge–Ge": 2.443, "Si–Ge": 2.414, "Si–Si": 2.375}, "band_gap_eV": {"HSE06": 0.736, "HSE06 with spin–orbit coupling": 0.725}, "HSE06_valleys_above_conduction_edge_eV": {"Δ": [0.33, 0.33, 0.0], "X": [0.43, 0.41, 0.15], "L": [0.78, 0.78, 0.77, 0.78], "Γ": [2.04]}, "splitting_of_top_two_valence_bands_from_its_parents_under_this_strain_eV": 0.21, "small_cells_own_highest_level_above_the_valence_edge_eV": -0.001, "structure_before_relaxing": {"cell_A": [[7.914, 0.0, 0.0], [0.0, 7.914, 0.0], [0.0, 0.0, 10.796]], "symbols": ["Si", "Si", "Si", "Si", "Ge", "Si", "Si", "Ge", "Si", "Si", "Si", "Si", "Si", "Ge", "Si", "Si", "Ge", "Si", "Si", "Si", "Ge", "Ge", "Ge", "Si", "Si", "Si", "Ge", "Si", "Si", "Si", "Ge", "Si"], "positions_A": [[0.0, 0.0, 0.675], [1.978, 0.0, 2.024], [1.978, 1.978, 3.374], [0.0, 1.978, 4.723], [0.0, 0.0, 6.073], [1.978, 0.0, 7.422], [1.978, 1.978, 8.772], [0.0, 1.978, 10.121], [0.0, 3.957, 0.675], [1.978, 3.957, 2.024], [1.978, 5.935, 3.374], [0.0, 5.935, 4.723], [0.0, 3.957, 6.073], [1.978, 3.957, 7.422], [1.978, 5.935, 8.772], [0.0, 5.935, 10.121], [3.957, 0.0, 0.675], [5.935, 0.0, 2.024], [5.935, 1.978, 3.374], [3.957, 1.978, 4.723], [3.957, 0.0, 6.073], [5.935, 0.0, 7.422], [5.935, 1.978, 8.772], [3.957, 1.978, 10.121], [3.957, 3.957, 0.675], [5.935, 3.957, 2.024], [5.935, 5.935, 3.374], [3.957, 5.935, 4.723], [3.957, 3.957, 6.073], [5.935, 3.957, 7.422], [5.935, 5.935, 8.772], [3.957, 5.935, 10.121]]}, "structure_after_relaxing": {"cell_A": [[7.914, 0.0, 0.0], [0.0, 7.914, 0.0], [0.0, 0.0, 10.813]], "symbols": ["Si", "Si", "Si", "Si", "Ge", "Si", "Si", "Ge", "Si", "Si", "Si", "Si", "Si", "Ge", "Si", "Si", "Ge", "Si", "Si", "Si", "Ge", "Ge", "Ge", "Si", "Si", "Si", "Ge", "Si", "Si", "Si", "Ge", "Si"], "positions_A": [[0.007, -0.021, 0.709], [1.956, -0.004, 2.066], [1.974, 1.994, 3.369], [0.004, 2.008, 4.701], [0.039, 0.004, 6.058], [1.984, 0.0, 7.477], [2.0, 1.966, 8.79], [0.03, 1.982, 10.168], [0.015, 3.977, 0.705], [1.98, 3.96, 2.032], [1.978, 5.92, 3.376], [0.028, 5.906, 4.722], [-0.013, 3.954, 6.057], [1.98, 3.958, 7.429], [1.976, 5.949, 8.813], [0.026, 5.931, 10.175], [3.948, 0.004, 0.687], [5.956, 0.02, 2.033], [5.94, 1.986, 3.366], [3.953, 2.004, 4.694], [3.919, 0.0, 6.05], [5.931, -0.005, 7.428], [5.912, 2.016, 8.789], [3.927, 2.007, 10.146], [3.941, 3.954, 0.684], [5.933, 3.936, 2.0], [5.936, 5.927, 3.374], [3.929, 5.91, 4.715], [3.971, 3.958, 6.05], [5.935, 3.961, 7.381], [5.939, 5.897, 8.813], [3.932, 5.908, 10.153]]}}, "second_layer": {"material": "Ge", "cell": "four atoms", "unstrained_a_by_Vegards_law_A": 5.65, "mean_strain_in_plane_percent": -0.96, "strain_along_growth_axis_percent": 0.76, "mean_tensile_stress_in_plane_GPa": -1.5, "mean_bond_lengths_A": {"Ge–Ge": 2.437}, "band_gap_eV": {"HSE06": 0.8, "HSE06 with spin–orbit coupling": 0.704}, "HSE06_valleys_above_conduction_edge_eV": {"L": [0.0, 0.0, 0.0, 0.0], "Δ": [0.13, 0.13, 0.3], "Γ": [0.17], "X": [0.34, 0.34, 0.48]}, "r2SCAN_splitting_of_top_two_valence_bands_eV": 0.078, "structure_before_relaxing": {"cell_A": [[3.957, 0.0, 0.0], [0.0, 3.957, 0.0], [0.0, 0.0, 5.701]], "symbols": ["Ge", "Ge", "Ge", "Ge"], "positions_A": [[0.0, 0.0, 0.713], [1.978, 0.0, 2.138], [1.978, 1.978, 3.563], [0.0, 1.978, 4.989]]}, "structure_after_relaxing": {"cell_A": [[3.957, 0.0, 0.0], [0.0, 3.957, 0.0], [0.0, 0.0, 5.693]], "symbols": ["Ge", "Ge", "Ge", "Ge"], "positions_A": [[0.0, -0.0, 0.712], [1.978, 0.0, 2.135], [1.978, 1.978, 3.558], [-0.0, 1.978, 4.981]]}}, "superlattice_before_relaxing": {"cell_A": [[7.914, 0.0, 0.0], [0.0, 7.914, 0.0], [0.0, 0.0, 33.298]], "symbols": ["Si", "Si", "Si", "Si", "Ge", "Si", "Si", "Ge", "Si", "Si", "Si", "Si", "Si", "Ge", "Si", "Si", "Ge", "Si", "Si", "Si", "Ge", "Ge", "Ge", "Si", "Si", "Si", "Ge", "Si", "Si", "Si", "Ge", "Si", "Si", "Si", "Si", "Si", "Si", "Si", "Si", "Si", "Ge", "Si", "Si", "Si", "Si", "Si", "Ge", "Si", "Ge", "Ge", "Ge", "Ge", "Ge", "Ge", "Ge", "Ge", "Ge", "Ge", "Ge", "Ge", "Ge", "Ge", "Ge", "Ge", "Ge", "Ge", "Ge", "Ge", "Ge", "Ge", "Ge", "Ge", "Ge", "Ge", "Ge", "Ge", "Ge", "Ge", "Ge", "Ge", "Ge", "Ge", "Ge", "Ge", "Ge", "Ge", "Ge", "Ge", "Ge", "Ge", "Ge", "Ge", "Ge", "Ge", "Ge", "Ge"], "positions_A": [[0.007, 7.893, 0.709], [1.956, 7.91, 2.066], [1.974, 1.994, 3.369], [0.004, 2.008, 4.701], [0.039, 0.004, 6.058], [1.984, 0.0, 7.477], [2.0, 1.966, 8.79], [0.03, 1.982, 10.168], [0.015, 3.977, 0.705], [1.98, 3.96, 2.032], [1.978, 5.92, 3.376], [0.028, 5.906, 4.722], [7.901, 3.954, 6.057], [1.98, 3.958, 7.429], [1.976, 5.949, 8.813], [0.026, 5.931, 10.175], [3.948, 0.004, 0.687], [5.956, 0.02, 2.033], [5.94, 1.986, 3.366], [3.953, 2.004, 4.694], [3.919, 0.0, 6.05], [5.931, 7.909, 7.428], [5.912, 2.016, 8.789], [3.927, 2.007, 10.146], [3.941, 3.954, 0.684], [5.933, 3.936, 2.0], [5.936, 5.927, 3.374], [3.929, 5.91, 4.715], [3.971, 3.958, 6.05], [5.935, 3.961, 7.381], [5.939, 5.897, 8.813], [3.932, 5.908, 10.153], [0.007, 7.893, 11.522], [1.956, 7.91, 12.879], [1.974, 1.994, 14.182], [0.004, 2.008, 15.514], [0.015, 3.977, 11.518], [1.98, 3.96, 12.845], [1.978, 5.92, 14.189], [0.028, 5.906, 15.535], [3.948, 0.004, 11.5], [5.956, 0.02, 12.846], [5.94, 1.986, 14.179], [3.953, 2.004, 15.507], [3.941, 3.954, 11.497], [5.933, 3.936, 12.813], [5.936, 5.927, 14.187], [3.929, 5.91, 15.528], [0.0, 0.0, 16.931], [1.978, 0.0, 18.354], [1.978, 1.978, 19.778], [0.0, 1.978, 21.201], [0.0, 0.0, 22.624], [1.978, 0.0, 24.047], [1.978, 1.978, 25.47], [0.0, 1.978, 26.894], [0.0, 0.0, 28.317], [1.978, 0.0, 29.74], [1.978, 1.978, 31.163], [0.0, 1.978, 32.586], [0.0, 3.957, 16.931], [1.978, 3.957, 18.354], [1.978, 5.935, 19.778], [0.0, 5.935, 21.201], [0.0, 3.957, 22.624], [1.978, 3.957, 24.047], [1.978, 5.935, 25.47], [0.0, 5.935, 26.894], [0.0, 3.957, 28.317], [1.978, 3.957, 29.74], [1.978, 5.935, 31.163], [0.0, 5.935, 32.586], [3.957, 0.0, 16.931], [5.935, 0.0, 18.354], [5.935, 1.978, 19.778], [3.957, 1.978, 21.201], [3.957, 0.0, 22.624], [5.935, 0.0, 24.047], [5.935, 1.978, 25.47], [3.957, 1.978, 26.894], [3.957, 0.0, 28.317], [5.935, 0.0, 29.74], [5.935, 1.978, 31.163], [3.957, 1.978, 32.586], [3.957, 3.957, 16.931], [5.935, 3.957, 18.354], [5.935, 5.935, 19.778], [3.957, 5.935, 21.201], [3.957, 3.957, 22.624], [5.935, 3.957, 24.047], [5.935, 5.935, 25.47], [3.957, 5.935, 26.894], [3.957, 3.957, 28.317], [5.935, 3.957, 29.74], [5.935, 5.935, 31.163], [3.957, 5.935, 32.586]]}, "superlattice_after_relaxing": {"cell_A": [[7.914, 0.0, 0.0], [0.0, 7.914, 0.0], [0.0, 0.0, 33.298]], "symbols": ["Si", "Si", "Si", "Si", "Ge", "Si", "Si", "Ge", "Si", "Si", "Si", "Si", "Si", "Ge", "Si", "Si", "Ge", "Si", "Si", "Si", "Ge", "Ge", "Ge", "Si", "Si", "Si", "Ge", "Si", "Si", "Si", "Ge", "Si", "Si", "Si", "Si", "Si", "Si", "Si", "Si", "Si", "Ge", "Si", "Si", "Si", "Si", "Si", "Ge", "Si", "Ge", "Ge", "Ge", "Ge", "Ge", "Ge", "Ge", "Ge", "Ge", "Ge", "Ge", "Ge", "Ge", "Ge", "Ge", "Ge", "Ge", "Ge", "Ge", "Ge", "Ge", "Ge", "Ge", "Ge", "Ge", "Ge", "Ge", "Ge", "Ge", "Ge", "Ge", "Ge", "Ge", "Ge", "Ge", "Ge", "Ge", "Ge", "Ge", "Ge", "Ge", "Ge", "Ge", "Ge", "Ge", "Ge", "Ge", "Ge"], "positions_A": [[0.005, 7.92, 0.707], [1.952, 7.916, 2.065], [1.974, 1.998, 3.368], [0.007, 2.01, 4.705], [0.041, 0.004, 6.061], [1.984, -0.001, 7.482], [2.001, 1.966, 8.796], [0.031, 1.985, 10.176], [0.001, 3.951, 0.692], [1.977, 3.954, 2.013], [1.972, 5.916, 3.364], [0.031, 5.905, 4.724], [7.902, 3.954, 6.06], [1.98, 3.958, 7.432], [1.977, 5.948, 8.819], [0.027, 5.929, 10.182], [3.952, 0.006, 0.708], [5.962, 0.027, 2.04], [5.941, 1.986, 3.378], [3.951, 2.005, 4.696], [3.917, -0.003, 6.049], [5.931, 7.908, 7.431], [5.911, 2.018, 8.793], [3.925, 2.01, 10.154], [3.957, 3.952, 0.692], [5.938, 3.93, 2.009], [5.942, 5.928, 3.374], [3.926, 5.908, 4.705], [3.969, 3.96, 6.049], [5.935, 3.963, 7.381], [5.938, 5.895, 8.818], [3.93, 5.905, 10.16], [0.006, 7.892, 11.524], [1.956, 7.91, 12.876], [1.973, 1.979, 14.194], [-0.002, 1.984, 15.516], [0.018, 3.979, 11.533], [1.981, 3.961, 12.871], [1.979, 5.935, 14.206], [0.022, 5.93, 15.542], [3.949, 0.003, 11.502], [5.956, 0.019, 12.846], [5.94, 1.983, 14.178], [3.959, 1.977, 15.507], [3.937, 3.955, 11.51], [5.932, 3.937, 12.821], [5.933, 5.93, 14.192], [3.933, 5.937, 15.543], [0.002, 0.006, 16.894], [1.978, 0.008, 18.331], [1.978, 1.977, 19.767], [-0.003, 1.978, 21.188], [-0.001, -0.001, 22.613], [1.98, -0.0, 24.04], [1.98, 1.978, 25.469], [0.0, 1.977, 26.895], [-0.0, -0.001, 28.326], [1.978, -0.003, 29.755], [1.973, 1.982, 31.171], [0.006, 1.976, 32.617], [0.003, 3.951, 16.904], [1.98, 3.948, 18.336], [1.979, 5.936, 19.751], [0.0, 5.935, 21.181], [-0.0, 3.958, 22.613], [1.979, 3.957, 24.041], [1.98, 5.936, 25.469], [-0.0, 5.938, 26.894], [-0.001, 3.958, 28.316], [1.971, 3.96, 29.748], [1.973, 5.932, 31.185], [-0.001, 5.938, 32.63], [3.955, 0.008, 16.896], [5.936, 0.001, 18.326], [5.935, 1.978, 19.756], [3.959, 1.978, 21.187], [3.958, -0.001, 22.612], [5.935, -0.001, 24.041], [5.935, 1.978, 25.469], [3.957, 1.979, 26.9], [3.958, -0.001, 28.328], [5.937, -0.0, 29.757], [5.942, 1.98, 31.181], [3.952, 2.004, 32.592], [3.953, 3.949, 16.895], [5.933, 3.955, 18.328], [5.935, 5.936, 19.753], [3.957, 5.936, 21.182], [3.958, 3.958, 22.612], [5.935, 3.958, 24.041], [5.935, 5.936, 25.469], [3.958, 5.935, 26.899], [3.958, 3.958, 28.329], [5.943, 3.958, 29.752], [5.942, 5.934, 31.183], [3.959, 5.911, 32.604]]}, "run_times": ["r²SCAN+rVV10 relaxation of a strained layer in VASP, 2 runs (4 to 32 atoms): 183 to 857 s each on 16 vCPUs (AMD EPYC, Intel Xeon).", "r²SCAN and HSE06 levels of a strained layer in VASP, 2 runs (4 to 32 atoms): 183 to 836 s each on 16 vCPUs (Intel Xeon).", "r²SCAN levels of a strained layer, without and with spin–orbit coupling, in VASP, 2 runs (4 to 32 atoms): 90 to 352 s each on 16 vCPUs (AMD EPYC).", "r²SCAN relaxation of the superlattice in VASP (96 atoms): 971 s on 60 vCPUs (AMD EPYC)."]}